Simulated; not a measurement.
{"step": "Rh(CH2CHCCH2)* → Rh* + CH2CHCCH2*", "face": "Rh(211)", "about": "Part of a network of reactions for the thermal atomic layer deposition of Rh on itself. The slab was cut from the crystal at rev-vdW-DF2's lattice (a = 3.811 Å), and is 8.4 Å thick, with its lowest 50% of atoms held. It has (111) terraces three atoms wide, between (100) steps. In rev-vdW-DF2's tests of this slab with Cl, CO and an adatom, a finer k-mesh than the energies' moved an energy of adsorption by up to 0.02 eV (1.3%), a wider cell (where the site was the same) by 0.006 eV (0.4%), and more held layers by 0.03 eV (1.7%), where the percentages are of those energies' mean size. The clean slab has no moment in rev-vdW-DF2, but r²SCAN+rVV10 has a magnetic state that is 2 meV an atom lower, which isn't used.", "method": "Plane-wave PAW DFT in our DFT code. rev-vdW-DF2 made the structures and vibrations, from starts that learned potentials proposed, and r²SCAN+rVV10, optB88-vdW and RPBE are single points on those structures. optB88-vdW is close kin to rev-vdW-DF2, so their agreement shows little, and RPBE has no dispersion, so it binds large fragments too weakly. A star marks what is adsorbed. Each fragment is alone in its cell on a clean face, where a film that grows is crowded and rough. Energies are electronic, with no zero-point energy unless they say so. The slab is Rh72, with its lowest 36 atoms held, in a cell of 1.07 nm² by 25 Å, with a dipole correction. Its k-mesh is 2×2 shifted for structures and 3×3 for energies, which are extrapolated from a Gaussian smearing of 0.2 eV. Each energy had a search for lower electronic states. rev-vdW-DF2's also tested for a magnet, and the other methods have spin only where it found one. Wavenumbers are with the slab held still, so by the reduced mass the stretch of a bond to one of its atoms is too low, by up to about half where that atom is much the lighter. Reactants and products are each at their lowest found, and apart, from runs that aren't among those timed here. Atoms count as bonded within 1.22 times the sum of their covalent radii plus 0.1 Å, and hollows of different stacking aren't told apart.", "search": "The learned potential PET-MAD began 32 scans, and refined the lowest, which it also tried at 24 other places. Another learned potential climbed from 32 copies of the lowest tops. DFT tried 4 of the lowest paths, and a lower one may exist. Moves between sites and conformers are taken to be faster than the step. One calculator jumped between all these structures, which is the likely cause of any warning on its trajectory's energy.", "known_errors": ["Against 15 barriers of small molecules on Ru, Rh, Ir and NiAl, derived from measurements (three are those of functionals that match molecular beams, one of them RPBE), the mean absolute error was 0.41 eV (46% of the mean size) in rev-vdW-DF2, 0.50 (55%) in r²SCAN+rVV10, 0.35 (39%) in optB88-vdW and 0.16 (18%) in RPBE. On average rev-vdW-DF2 put the 7 from the gas 0.56 eV (77%) too low, the 5 splittings on the surface 0.29 eV (31%) too low and the 3 recombinations 0.28 eV (22%) too high. In rev-vdW-DF2, 29 differences between them of over 0.2 eV (0.87 on average) were 58% off, and 86% had the right sign. So rev-vdW-DF2 missed our pass mark (0.2 eV and 25%, with differences under 50% off and 85% right in sign). RPBE met it. Trends between faces are barely tested. No measured case had a halogen, a precursor or a large ligand, or was on Mo or a silicide.", "In all 26 whole reactions that were checked against tabulated enthalpies (of metal halides, carbonyls and RuO₄), all four methods put the way from the gaseous precursor to the film too far uphill, by a mean 1.6 to 1.9 eV a molecule (47% to 57% of the mean size). Their spread doesn't show this error, and how it's shared among the steps is unknown.", "A random 162 steps were searched again on PET-MAD alone, about three times as hard and from another seed. In rev-vdW-DF2 its top was over 0.1 eV lower (about 14% of a typical barrier) in 24, and that much higher in 11. Only 10 of the lower ones were converged saddles that lead to the products, and those were at most 0.5 eV lower.", "As a test of the program alone, VASP made r²SCAN+rVV10 single points on the same structures for 1099 steps of smaller fragments without spin. Its barriers differed from our DFT code's by a mean 0.004 eV (0.6% of their mean size), and by at most 0.03."], "outcome": "The top is a saddle that was converged on DFT's forces, with a negative curvature along its mode. DFT relaxations from its two sides gave the structures before and after it. Those could stop at 0.05 eV/Å, so either may be a shelf and no true minimum.", "top_above_the_reactants_eV": {"rev-vdW-DF2": 0.4, "r²SCAN+rVV10": 0.37, "optB88-vdW": 0.44, "RPBE": 0.68, "range": "0.31 eV, 66% of their mean size (0.07 eV without RPBE)"}, "reaction_energy_eV": {"rev-vdW-DF2": 0.23, "r²SCAN+rVV10": 0.2, "optB88-vdW": 0.28, "RPBE": 0.6, "range": "0.40 eV, 122% of their mean size (0.08 eV without RPBE)", "signs": "agree"}, "rates": {"about": "By transition-state theory, at kT/h over the highest in free energy of the top and the two sides, with no tunnelling, diffusion or count of equivalent paths. Where two fragments meet, a constant is per site, and is to be multiplied by both coverages. The adsorbate's atoms vibrate harmonically on a rigid slab, with imaginary modes and those under 50 cm⁻¹ raised to that, which understates the entropy of what is loosely bound.", "°C": [200, 300, 400], "forward": {"rev-vdW-DF2_zero_point_change_to_the_top_eV": -0.04, "rev-vdW-DF2_prefactor_over_the_top_at_300_°C_per_s": "2.2e+12", "log10_rate_constant_per_s": {"rev-vdW-DF2": [8.5, 9.2, 9.7], "r²SCAN+rVV10": [8.8, 9.4, 9.9], "optB88-vdW": [8.1, 8.8, 9.4], "RPBE": [5.5, 6.7, 7.6], "range": [3.3, 2.7, 2.3], "range_without_RPBE": [0.7, 0.6, 0.5]}}, "backward": {"rev-vdW-DF2_zero_point_change_to_the_top_eV": 0.0, "rev-vdW-DF2_prefactor_over_the_top_at_300_°C_per_s": "6.4e+12", "log10_rate_constant_per_s": {"rev-vdW-DF2": [11.0, 11.4, 11.6], "r²SCAN+rVV10": [10.9, 11.3, 11.5], "optB88-vdW": [11.2, 11.5, 11.7], "RPBE": [12.0, 12.1, 12.3], "range": [1.1, 0.8, 0.8], "range_without_RPBE": [0.3, 0.2, 0.2]}}}, "in_rev-vdW-DF2": {"apart": {"Rh(CH2CHCCH2)*": "Rh to 5 Rh; C to 1 Rh; C to 2 Rh", "Rh*": "Rh to 5 Rh", "CH2CHCCH2*": "C to 1 Rh (×3); C to 2 Rh"}, "along_the_path": {"before": {"eV_against_the_top_on_the_structures_mesh": -0.07, "parting_Rh1–C5_Å": 2.18, "bonded": "Rh to 5 Rh; C to 1 Rh (×4)"}, "top": {"eV_against_the_top_on_the_structures_mesh": 0.0, "parting_Rh1–C5_Å": 2.63, "bonded": "Rh to 5 Rh; C to 1 Rh (×3); C to 2 Rh"}, "after": {"eV_against_the_top_on_the_structures_mesh": -0.04, "parting_Rh1–C5_Å": 3.06, "bonded": "Rh to 5 Rh; C to 1 Rh (×3); C to 2 Rh"}}, "at_the_top": {"bonds_to_the_slab_Å": {"Rh1–Rh(s)": [2.55, 2.55, 2.62, 2.64, 2.66], "C2–Rh(s)": [2.14], "C5–Rh(s)": [2.04, 2.51], "C6–Rh(s)": [2.22], "C8–Rh(s)": [2.12]}, "own_bonds_Å": {"C2–C5": 1.45, "C5–C6": 1.44, "C6–C8": 1.47}, "bader_charge_e": -0.34, "bader_charges_e": {"Rh1": 0.04, "C2": -0.12, "C5": -0.21, "C6": -0.09, "C8": -0.11}, "work_function_eV": {"clean": 5.15, "with_it": 4.65}, "d_band_centre_of_the_bonded_atoms_when_clean_eV": -1.73, "largest_move_of_a_slab_atom_Å": 0.12, "wavenumbers_cm-1": "82i 110 114 138 162 177 267 332 389 425 472 501 617 638 768 876 902 946 999 1084 1108 1189 1345 1384 1392 2883 2928 2932 3015 3015", "structure_Å": "Rh1 0.00 0.00 0.76; C2 1.24 3.15 1.85; H3 1.81 3.60 2.68; H4 0.15 3.23 1.98; C5 1.73 1.89 1.34; C6 2.99 1.31 1.76; H7 3.51 1.80 2.60; C8 3.30 -0.09 1.46; H9 2.45 -0.79 1.50; H10 4.17 -0.48 1.99; Rh(s) -1.03 0.92 -1.39; Rh(s) 1.11 -0.84 -1.38; Rh(s) 1.39 1.70 -0.67; Rh(s) -0.32 -2.54 0.04; Rh(s) -2.39 -0.84 0.03; Rh(s) 1.70 4.24 0.07; Rh(s) 3.82 2.49 0.07; Rh(s) 3.57 -0.02 -0.64"}}, "run_times": ["a search for a fragment's poses with the learned potential PET-MAD (82 atoms): 1,402 s on 16 vCPUs (Intel Xeon).", "a search for a step's saddles with the learned potential PET-MAD (82 atoms): 1,056 s on 16 vCPUs (AMD EPYC).", "rev-vdW-DF2 search for a saddle and its ends in our DFT code, with the learned potential PET-MAD choosing the steps, 2 runs (82 atoms): 518 to 904 s each on 16 vCPUs (AMD EPYC, Intel Xeon).", "rev-vdW-DF2 relaxation of a slab in our DFT code (72 atoms): 34 s on 16 vCPUs (AMD EPYC).", "rev-vdW-DF2 single point on a slab in our DFT code, with a search for lower electronic states, 3 runs (72 to 82 atoms): 25 to 504 s each on 16 vCPUs (AMD EPYC, Intel Xeon).", "r²SCAN+rVV10 single point on a slab in our DFT code, with a search for lower electronic states, 2 runs (72 to 82 atoms): 122 to 476 s each on 16 vCPUs (AMD EPYC).", "optB88-vdW single point on a slab in our DFT code, with a search for lower electronic states, 2 runs (72 to 82 atoms): 38 to 74 s each on 16 vCPUs (AMD EPYC).", "RPBE single point on a slab in our DFT code, with a search for lower electronic states, 2 runs (72 to 82 atoms): 29 to 53 s each on 16 vCPUs (AMD EPYC).", "searches for saddles and their ends with a learned potential, and not DFT (82 atoms): 24 s on one shared H100.", "rev-vdW-DF2 force constants of an adsorbate by finite differences in our DFT code, 2 runs (82 atoms): 725 to 1,639 s each on 16 vCPUs (AMD EPYC, Intel Xeon)."]}